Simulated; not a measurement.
{"formula": "MoNiRu", "space_group": "P2_1/m", "property": "electric field gradients and quadrupole couplings", "method": {"name": "r²SCAN", "program": "our DFT code", "known_error": "In our tests on 74 crystals, 83 quadrupole couplings of various elements lay typically 10% from the measured ones, and within 25% four times in five, though small ones can be far off."}, "notes": ["The gradients are for atoms at rest. Vzz is the tensor's principal value of largest size. A coupling is the size of eQVzz/h, for the isotope's tabulated quadrupole moment Q (Stone, IAEA, INDC(NDS)-0833, 2021).", "The gradient at Ni is less sure than the known error says. In our repeats of gradients over 0.3 × 10²¹ V/m² that passed our other checks, our DFT code's and VASP's sizes differed by over a quarter at 17 of 48 sites of Ni and 12 of 44 of Ir, against 4% of all others."], "caution": "Some of these results are doubtful; see the notes after them.", "structure": {"cell": {"a": 4.604, "b": 4.241, "c": 4.634, "beta": 119.1}, "sites": [["Mo", "2e", 0.177, 0.25, 0.182], ["Ni", "2e", 0.4926, 0.25, 0.8471], ["Ru", "2e", 0.8189, 0.25, 0.4887]], "relaxed_in": "r²SCAN", "starting_structure": "a calculated one from the Alexandria database"}, "values": {"sites": {"Mo": {"Vzz_1e21_V_per_m2": 0.32, "asymmetry": 0.24, "Vzz_axis": "at 37° to its shortest bond (to Ru)", "isotope": "95Mo", "quadrupole_coupling_size_MHz": 0.171, "highest_NQR_line_MHz": 0.051}, "Ni": {"Vzz_1e21_V_per_m2": -1.63, "asymmetry": 0.1, "isotope": "61Ni", "quadrupole_coupling_size_MHz": 6.37, "highest_NQR_line_MHz": 3.19}, "Ru": {"Vzz_1e21_V_per_m2": -2.6, "asymmetry": 0.57, "isotope": "101Ru", "quadrupole_coupling_size_MHz": 28.9, "highest_NQR_line_MHz": 8.2}}}, "ground_state": {"method": "r²SCAN", "program": "our DFT code", "energy_above_hull_meV_per_atom": 22, "magnetic_order": "none"}, "notes_on_the_results": {"notes": ["At Mo, a coarser mesh of k-points changes the gradient by 10%.", "By Löwdin's projections, Mo's d orbitals hold 5.29 electrons, and dxy + dx²−y² − (dxz + dyz)/2 − dz² is −0.02, with z along the axis of Vzz. These counts move charge from anions to cations, so they compare only between sites with like neighbours, and to about 0.03 electron. A positive imbalance makes Vzz more positive, but uneven p orbitals, which aren't counted, often outweigh it.", "At Ni and Ru, a coarser mesh of k-points may change the gradient by up to a quarter, or by 0.04 × 10²¹ V/m² where it is small."]}, "run_times": {"this_property": ["Our DFT code, r²SCAN single point with electric field gradients, 2 runs (6 atoms): 18 s (2,304 k-points) and 61 s (5,472 k-points) on 16 vCPUs.", "Our DFT code, r²SCAN single point (6 atoms, 1,152 k-points): 40 s on 4 vCPUs (AMD EPYC).", "Together these used 24 vCPU-minutes."]}}